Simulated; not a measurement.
{"formula": "MoCo3", "space_group": "P6_3/mmc", "property": "lattice thermal conductivity", "of": {"temperature_K": 600}, "method": {"name": "the phonons' Boltzmann equation with three-phonon, four-phonon and isotope scattering but none by electrons or spins, and wave-like tunnelling between branches, on forces from r²SCAN", "program": "The DFT code, phono3py 4.13 and FourPhonon 1.3, with our own scripts for the force constants", "known_error": "In our test on six metals, against the lattice's part in published calculations that have the electrons' scattering, three came within 15% and three were about 2 to 4 times too high, and four carbides and nitrides that we checked for their high values were 4 to 9 times too high."}, "notes": ["The conductivity is a mean over directions, for the perfect lattice as it is at 0 K, whether or not that survives to this temperature.", "The force constants were fitted to the forces in 40 randomly displaced supercells, without the long-range forces of Born charges, which need a gap.", "In r²SCAN the crystal has no gap, or one of under 0.1 eV. Heat that electrons carry, which is most of a good metal's, is left out, and so is their scattering of phonons. In our test, InAs, InSb and black phosphorus, whose calculated gaps are under 0.1 eV, came within 13% of their measured conductivities. Cu, TiC and θ-TaN came within 15% of the lattice's part in published calculations that have that scattering, but W was 4 times as high. Al was about 2 to 3.5 times as high as published even without it.", "The strongest bonds set the cubic forces' share, which says little of a loosely held atom.", "The carriers' medians are weighted by the heat that each mode carries, and that of the free path needn't be the product of the other two. These medians follow whichever modes still carry the heat, so more scattering can raise them.", "Branches are counted from the lowest at each wavevector.", "The phonons' mesh has 1,573 wavevectors, and a listed mode's share of the heat is that of all its equivalent wavevectors together. The modes nearest Γ also stand for the longer waves that the mesh misses, so their shares, and those of the lowest frequencies, depend on the mesh. The four-phonon rates are sampled at random, so the lifetime and share of a mode that is scattered mostly that way can be far off.", "Tunnelling between branches is in the conductivity, and is left out of the shares of the heat and of the medians. Tunnelling isn't calculated again for any figure in grains, with one isotope or without four-phonon scattering.", "The grains' walls are taken to scatter every phonon.", "The heat capacity and the diffusivity too are the vibrations' alone.", "The supercells' electrons are smeared by 0.2 eV, which weakens any anomaly that comes from the Fermi surface.", "Wavevectors q are in the reciprocal axes of the conventional cell.", "The remaining notes are on the crystal's structure and ground state.", "r²SCAN puts the magnetic metals Cr, Fe and Co too low in energy beside many of their compounds, so one that has been made can seem unstable, most of all where that element is among its competing phases.", "A non-collinear magnetic order, of which none was calculated, may be lower.", "r²SCAN can give a metal moments that are too large, or that the real one lacks, and can choose the wrong order."], "caution": "The crystal's structure or ground state is in some doubt; see the notes after the results.", "structure": {"cell": {"a": 5.076, "c": 4.132}, "sites": [["Mo", "2c", "1/3", "2/3", 0.25], ["Co", "6h", 0.8374, 0.6748, 0.25]], "relaxed_in": "r²SCAN", "starting_structure": "a measured one from the Crystallography Open Database"}, "values": {"conductivity_W_per_m_K": 13, "conductivity_by_axis_W_per_m_K": {"a": 11, "b": 11, "c": 16}, "isotopically_pure_conductivity_W_per_m_K": 14, "conductivity_in_100_nm_grains_W_per_m_K": 11, "lattice_thermal_diffusivity_mm2_per_s": 3.7, "isochoric_heat_capacity_MJ_per_m3_K": 3.51, "heat_carriers": {"median_free_path_nm": 11, "median_speed_km_per_s": 2.3, "median_lifetime_ps": 5.6, "percent_of_heat_capacity_that_carries_half_the_heat": 9.1}, "frequency_below_which_heat_is_carried_cm-1": {"50%": 155, "90%": 226}, "percent_of_heat_by_frequency_cm-1": {"0 to 25": 3, "25 to 50": 8, "50 to 75": 7, "75 to 100": 8, "100 to 125": 11, "125 to 150": 12, "150 to 175": 13, "175 to 200": 16, "200 to 225": 13, "225 to 250": 7, "over 250": 3}, "percent_of_heat_by_branch": {"1": 15, "2": 14, "3": 17, "4": 3, "5": 6, "6": 6, "7 to 24": 39}, "modes_that_carry_the_most_heat": [{"branch": 3, "at": "q = (1/11, 0, 1/13)", "equivalent_wavevectors": 12, "frequency_cm-1": 56, "speed_km_per_s": 6.0, "lifetime_ps": 16, "percent_of_heat": 2.4}, {"branch": 3, "at": "q = (1/11, 0, 0)", "equivalent_wavevectors": 6, "frequency_cm-1": 43, "speed_km_per_s": 6.1, "lifetime_ps": 22, "percent_of_heat": 2.0}, {"branch": 2, "at": "q = (1/11, 0, 1/13)", "equivalent_wavevectors": 12, "frequency_cm-1": 34, "speed_km_per_s": 3.7, "lifetime_ps": 21, "percent_of_heat": 1.2}, {"branch": 3, "at": "q = (0, 0, 1/13)", "equivalent_wavevectors": 2, "frequency_cm-1": 41, "speed_km_per_s": 6.6, "lifetime_ps": 34, "percent_of_heat": 1.2}, {"branch": 1, "at": "q = (1/11, 0, 0)", "equivalent_wavevectors": 6, "frequency_cm-1": 22, "speed_km_per_s": 3.2, "lifetime_ps": 41, "percent_of_heat": 1.1}, {"branch": 1, "at": "q = (1/11, 0, 1/13)", "equivalent_wavevectors": 12, "frequency_cm-1": 30, "speed_km_per_s": 3.2, "lifetime_ps": 22, "percent_of_heat": 1.0}, {"branch": 2, "at": "q = (1/11, 0, 0)", "equivalent_wavevectors": 6, "frequency_cm-1": 23, "speed_km_per_s": 3.4, "lifetime_ps": 34, "percent_of_heat": 0.9}, {"branch": 3, "at": "q = (1/11, 1/11, 1/13)", "equivalent_wavevectors": 12, "frequency_cm-1": 81, "speed_km_per_s": 5.8, "lifetime_ps": 7.1, "percent_of_heat": 0.8}], "heat_capacity_weighted_anharmonic_linewidth_percent_of_frequency": 0.7, "cubic_forces_at_classical_thermal_displacements_percent_of_harmonic": 18, "four_phonon_percent_of_heat_carrying_phonons_scattering": 17, "tunnelling_percent_of_conductivity": 3}, "ground_state": {"method": "r²SCAN", "program": "dft", "energy_above_hull_meV_per_atom": 102, "magnetic_order": "antiferromagnetic"}, "notes_on_the_results": {"notes": ["The forces are those of its antiferromagnetic order at 0 K. Its spins then have less symmetry than the crystal, so the fit averages the force constants over their domains, and misses the harmonic forces by 4.5%. Heat that the spins carry is left out, and so is their scattering of phonons.", "The conductivity would be 25% higher without four-phonon scattering, and 3% lower in the relaxation-time approximation.", "Our own correction for the longest sound waves, which phono3py's mesh samples poorly, gives 4% of the conductivity.", "A separate calculation of its harmonic spectrum, by frozen waves, found no imaginary mode at its own wavevectors.", "The remaining notes are on the crystal's structure and ground state.", "In its magnetic order, a distortion strains the crystal by up to 0.9% and shifts atoms by up to 0.01 Å, which is averaged out in the structure that is given."]}, "run_times": {"this_property": ["Drawing of randomly displaced supercells: 1 s on 4 vCPUs (AMD EPYC).", "r²SCAN single point, 42 runs (spin-polarised): from 6.0 min (48 atoms, 36 k-points) to 2.2 h (80 atoms, 36 k-points) on 16 vCPUs, summing to 16 h.", "r²SCAN single point, 2 runs (80 atoms, 4×4×4 k-mesh, spin-polarised): 26 to 33 min each on 32 vCPUs (AMD EPYC).", "phono3py and FourPhonon, phonon Boltzmann transport with three-phonon scattering and randomly sampled four-phonon processes, after a fit of force constants to given forces (8 atoms, 1,573 three-phonon q-points): 4.2 min on 16 vCPUs (AMD EPYC).", "Together these used 295 vCPU-hours."]}}